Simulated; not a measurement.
{"formula": "AmTiO3Cl", "space_group": "C2/m", "property": "refractive index and optical absorption", "method": {"name": "r²SCAN by independent particles, moved to HSE06's gap, without excitons, local fields, phonons or spin–orbit coupling", "program": "dft", "known_error": "In our test on PbTe, whose gap spin–orbit coupling nearly closes, this method falsely made it a solar cell of 28% efficiency."}, "notes": ["Spin–orbit coupling, which is left out, splits a partly filled f shell, and may change the gap and this spectrum markedly.", "The onsets share the error of HSE06's gap. We have no test on such magnets, and in our tests on four magnetic dioxides of actinides HSE06 missed the measured gap by 0.3 eV on average.", "The remaining notes are on the crystal's structure and ground state.", "Nearly all the compounds of Am from which the hull is built are copies of like elements' compounds, so a missing competing phase is likelier than usual.", "A partly filled 5f shell has several states in r²SCAN, and a calculation can end in one that is up to 0.1 eV per atom above the lowest, with another gap and another ranking of the magnetic orders. In our tests against measurement, r²SCAN bound trivalent americium too weakly, by about 0.8 eV for each Am atom, and tetravalent by 0.4. So it can make americium divalent where it really isn't.", "The ground state's moments on americium are the spins alone, without the orbital moments that spin–orbit coupling brings. In trivalent americium, the usual kind, the orbital moment cancels the spin, so americium may really have no moment.", "r²SCAN puts the filled 5f levels of americium too high and the empty ones too low, so the real gap may be much wider than r²SCAN's, as it was by 1.5 to 2 eV in our tests of three dioxides.", "The ground state's two gaps alone don't show whether spin–orbit coupling has inverted the bands.", "With spin–orbit coupling a gap in r²SCAN is usually too narrow, unless the bands are inverted, so it needn't be nearer the real one than the gap without.", "r²SCAN can choose the wrong magnetic order, or give one to a crystal that really has none."], "caution": "Some of these results are doubtful; see the notes after them.", "structure": {"cell": {"a": 9.785, "b": 3.928, "c": 10.215, "beta": 106.64}, "sites": [["Am", "4i", 0.22, 0, 0.2044], ["Ti", "4i", 0.3795, 0, 0.5641], ["O", "4i", 0.1682, 0, 0.4397], ["O", "4i", 0.3536, 0, 0.7386], ["O", "4i", 0.4234, 0, 0.3805], ["Cl", "4i", 0.1121, 0, 0.9]], "relaxed_in": "r²SCAN", "starting_structure": "a guess, made by putting other elements into another crystal's structure, with its cell estimated from like compounds, by learned potentials and a fit to DFT's volumes"}, "values": {"refractive_index_at_long_wavelengths": 2.06, "electronic_permittivity": 4.26, "refractive_index_at_589_nm": 2.14, "refractive_index_at_589_nm_by_polarisation": {"at 37° from c": 2.07, "at 21° from a": 2.15, "along b": 2.2}, "birefringence_at_long_wavelengths": 0.074, "birefringence_at_589_nm": 0.126, "abbe_number": 15, "onset_of_direct_absorption_at_1_per_μm_eV": 2.94, "onset_above_band_gap_eV": 0.05, "onset_of_direct_absorption_at_10_per_μm_eV": 3.15, "direct_absorption_at_589_nm_per_μm": 0, "efficiency_of_an_ideal_solar_cell_0.5_μm_thick_by_direct_absorption_percent": 5.2}, "ground_state": {"method": "r²SCAN", "program": "dft", "energy_above_hull_meV_per_atom": 0, "magnetic_order": "ferromagnetic", "kind_of_order_is_decided_in_this_method": false}, "notes_on_the_results": {"notes": ["Spin–orbit coupling takes much of r²SCAN's gap, so this spectrum, which lacks it, may be far from the real one.", "Every transition is moved up by 2.56 eV, which makes the least direct gap 2.94 eV, as in HSE06. The band gap in HSE06 is 2.88 eV, and without phonons nothing is absorbed between the two.", "The transition across r²SCAN's least direct gap, at Γ, is weak: its Kane energy 2|p|²/m is 0.01 eV, as a mean over polarisations. No transition at that point up to 3.0 eV higher has a mean Kane energy of 1 eV.", "Some polarisation reaches 1 per μm at 2.94 eV, and at 3.04 eV all of them do, a spread of 0.10 eV. The first polarisation lies along b and the last at 44° from c, 90° apart.", "Up to 10 eV, the mean ε₂, smoothed by 0.1 eV, has peaks of 1.5 at 3.3 eV, 0.60 at 4.3 eV, 1.7 at 5.3 eV and 5.0 at 7.7 eV.", "Sunlight (AM1.5G) offers 2.5 mA/cm² above the band gap of 2.88 eV, of which a film 500 nm thick on a mirror, with no reflection at its front, absorbs 2.2 by direct transitions. With only the radiative loss of a perfect absorber with that gap, a film's efficiency would be 5.2%. That is as uncertain as the absorption near the edge.", "The shift exceeds the gap that it corrects, so the strength of the absorption near the edge is uncertain. Where that absorption is strong, the index is uncertain too, even at long wavelengths. In a magnet one shift for all transitions is crude, and those within an ion's own shell, which colour many such crystals, are missing. With Am, spin–orbit coupling could lower the edge by anything from almost nothing to about 1.2 eV, and no value from this spectrum is corrected for that. If p, d or f levels of Am form a band edge, spin–orbit coupling mixes them, which can brighten a weak or forbidden transition, though not one that parity forbids, and can shrink the spread between polarisations. r²SCAN misplaces the f levels of Am, so the transitions from or to them are unreliable.", "The remaining notes are on the crystal's structure and ground state.", "The magnetic order is undecided, since the lowest states are too close to rank with confidence.", "The gap depends on the order: in r²SCAN and on the same k-points, another state, with opposed spins and no net moment, has a gap that is 0.10 eV wider."]}, "run_times": {"this_property": ["HSE06 single point with band energies, 2 runs (12 atoms, 54 k-points, bands at 5 k-points, spin-polarised): 3.7 to 5.5 min each on 16 vCPUs (Intel Xeon).", "PBEsol+U single point, 2 runs (12 atoms, 15 k-points, spin-polarised): 8 to 15 s each on 4 vCPUs (Intel Xeon).", "PBEsol+U search for the lowest filling of the orbitals (12 atoms, 15 k-points, spin-polarised, light settings): 32 s on 4 vCPUs (Intel Xeon).", "r²SCAN single point with independent-particle optics, 2 runs (12 atoms, 200 k-points, spin-polarised): 41 s (1 k-point for the optics, 49 empty bands) and 5.2 min (74 empty bands, k·p interpolation between the k-points) on 16 vCPUs (Intel Xeon).", "Together these used 4.1 vCPU-hours."]}}